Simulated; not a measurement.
{"formula": "TlCd2PaO6", "space_group": "R3", "property": "band gap", "method": {"name": "HSE06, without phonons or spin–orbit coupling, but for the values that name the coupling", "program": "dft", "known_error": "In our three tests on gaps that end in an empty f level, HSE06 without spin–orbit coupling lay 0 to 1.1 eV above the measured optical gap."}, "notes": ["The change that spin–orbit coupling makes to the gap is from HSE06 made self-consistent with it.", "Coordinates of k are in the reciprocal axes of the conventional cell.", "The remaining notes are on the crystal's structure and ground state.", "Few compounds of Pa have been made, so a missing competing phase is likelier than usual."], "structure": {"cell": {"a": 5.743, "c": 15.159}, "sites": [["Tl", "3a", 0, 0, 0], ["Cd", "3a", 0, 0, 0.2177], ["Cd", "3a", 0, 0, 0.7199], ["Pa", "3a", 0, 0, 0.5033], ["O", "9b", 0.0159, 0.6411, 0.7673], ["O", "9b", 0.0186, 0.3013, 0.5978]], "relaxed_in": "r²SCAN", "starting_structure": "a calculated one from the Alexandria database"}, "values": {"band_gap_eV": 2.96, "gap_type": "indirect", "valence_top_at": "zone-boundary point k = (0.5, 0, 0.5)", "conduction_bottom_at": "Γ", "least_direct_gap_eV": 3.32, "least_direct_gap_at": "Γ", "band_gap_with_spin_orbit_eV": 2.83, "least_direct_gap_with_spin_orbit_eV": 3.31}, "ground_state": {"method": "r²SCAN", "program": "dft", "energy_above_hull_meV_per_atom": 58, "band_gap_eV": 2.02, "band_gap_with_spin_orbit_eV": 1.9, "magnetic_order": "none"}, "run_times": {"this_property": ["HSE06 single point with band energies, 2 runs (10 atoms): 17 s (3×3×3 k-mesh, bands at 2 k-points) and 39 s (4×4×4 k-mesh, bands at 1 k-point) on 16 vCPUs (Intel Xeon).", "HSE06+SOC single point with band energies (10 atoms, 3×3×3 k-mesh, bands at 2 k-points): 95 s on 16 vCPUs (Intel Xeon).", "Together these used 40 vCPU-minutes."]}}